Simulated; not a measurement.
{"formula": "SrLa3Se4", "space_group": "Cmmm", "property": "orbital make-up of the electronic states", "method": {"name": "r²SCAN+rVV10, with Löwdin's projections of the states", "program": "our DFT code", "known_error": "In our tests on 61 crystals, our DFT code and VASP agreed within 0.05 eV on a centre and 1 point on a share nine times in ten, but another choice of orbitals often changes a share by 10 to 60% of itself, and typically moves a centre by 0.1 eV, or by 0.3 for an early metal's d and 0.7 for a metal's p."}, "notes": ["Our DFT code projects the states on free atoms' orbitals, made orthogonal by Löwdin's method, and our own script averages over energy, so counts and shares are approximate.", "A shell's centre is the mean energy of the middle 80% of its filled states, over all its element's atoms, and its marks are the means around their 10% and 90% points. Its count includes its share of the bonds, so a formally empty shell has one too.", "Energies are from the Fermi level, and states are counted down to −12 eV, or −17 for La 5d and Se 4p. A shell may have gaps between its marks, so its centre is a mean and needn't be a level. Weight in a distant band can pull a mark far out, and the centre too.", "Densities of states are of both spins, and are converged to about 5%, except beside narrow peaks and in dips. Those at the Fermi level are averaged over about 0.1 eV, so beside a steep edge they take in its tail.", "The rest of the states lies in shells that aren't named, such as most elements' outer s, or in no orbital, as between the atoms. Most metals' empty p shells aren't projected on, so their neighbours' counts and shares take in part of that weight.", "The empty d shell of Sr is projected on for the shares, and not for the counts.", "The d shells of Sr and La are wide enough to take in part of the neighbours' states, so their weight in the filled states and at the Fermi level can be too high.", "The f shell of La is empty in the free atom, so its count is mixed in from other states, and its weight in the filled states and at the Fermi level depends much on the projection.", "These states are calculated without spin–orbit coupling, which would split Se 4p."], "structure": {"cell": {"a": 8.666, "b": 12.221, "c": 4.305}, "sites": [["Sr", "2a", 0, 0, 0], ["La", "2b", 0.5, 0, 0], ["La", "4f", 0.25, 0.25, 0.5], ["Se", "4h", 0.2508, 0, 0.5], ["Se", "4i", 0, 0.2499, 0]], "relaxed_in": "r²SCAN+rVV10", "starting_structure": "a calculated one from the Alexandria database"}, "values": {"filled_shells": {"La 5d": {"electrons_per_atom": 2.1, "centre_eV": null, "lower_mark_eV": null, "upper_mark_eV": -0.3}, "La 4f": {"electrons_per_atom": 0.2, "centre_eV": -2.48, "lower_mark_eV": -4.6, "upper_mark_eV": -0.1}, "Se 4p": {"electrons_per_atom": 4.7, "centre_eV": -4.38, "lower_mark_eV": -5.3, "upper_mark_eV": -3.7}}, "states_at_the_fermi_level_per_eV_per_atom": 0.5, "mean_states_per_eV_per_atom_in_ranges_from_the_fermi_level": {"−1.5 to 0 eV": 0.25, "−0.3 to 0 eV": 0.41, "0 to 0.3 eV": 0.58, "0 to 1.5 eV": 1.56}, "shares_at_the_fermi_level_percent": {"La 5d": 66, "La 4f": 15, "Sr 4d": 7, "Se 4p": 6, "the rest": 5}, "states_at_the_fermi_level_per_eV_per_atom_of_its_element": {"Sr 4d": 0.3, "La 5d": 0.89, "La 4f": 0.2, "Se 4p": 0.062}}, "ground_state": {"method": "r²SCAN+rVV10", "program": "our DFT code", "energy_above_hull_meV_per_atom": 32, "magnetic_order": "none"}, "notes_on_the_results": {"notes": ["Part of La 5d lies far down, among the s bands, which pull its lower mark down to −9.5 eV, and can pull its centre too, which comes out at −3.33 eV, so neither is given as a value.", "Within 1.5 eV of the Fermi level the density of states, per eV and atom and averaged over about 0.1 eV, is highest (7.42) at the upper end of that range. Within 1.5 eV of the Fermi level it is lowest (0.024) at the lower end of that range."]}, "run_times": {"this_property": ["Our DFT code, r²SCAN+rVV10 single point with density of states, 2 runs (8 atoms, 200 k-points, 1,500-point k-mesh for the density of states): 26 to 28 s each on 16 vCPUs (AMD EPYC).", "Of these, the runs added for the analysis of the shells (methods run: r²SCAN+rVV10) used 6.9 vCPU-minutes.", "Of these, the runs added for the analysis of the Fermi level (methods run: r²SCAN+rVV10) used 7.5 vCPU-minutes.", "A calculation may also rest on runs that weren't added for it."]}}